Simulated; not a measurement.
{"formula": "RaSrCl4", "space_group": "P4/mmm", "property": "refractive index and optical absorption", "method": {"name": "r²SCAN+rVV10 by independent particles, moved to HSE06's gap, without excitons, local fields, phonons or spin–orbit coupling", "program": "dft", "known_error": "In our tests on 54 crystals with direct gaps over 1.2 eV, it missed the refractive index measured below the gap by 3% on average, while Abbe numbers were about a quarter too high, and absorption near the edge was often only half the measured."}, "notes": ["The onsets rest on HSE06's gap, which is too narrow in such halides, and leave out excitons, which lower a real edge and so take back part of that error. In our tests on five, that gap lay from 1.5 eV under the measured edge of absorption to 0.3 above it.", "The remaining notes are on the crystal's structure and ground state.", "Nearly all the compounds of Ra from which the hull is built are copies of like elements' compounds, so a missing competing phase is likelier than usual.", "The gap of a halide in r²SCAN+rVV10 is typically 25 to 35% too narrow, by our tests."], "values": {"refractive_index_at_long_wavelengths": 1.7, "electronic_permittivity": 2.88, "refractive_index_at_589_nm": 1.72, "refractive_index_at_589_nm_by_polarisation": {"across c": 1.71, "along c": 1.72}, "birefringence_at_long_wavelengths": 0.007, "birefringence_at_589_nm": 0.007, "abbe_number": 49, "onset_of_direct_absorption_at_1_per_μm_eV": 6.56, "onset_above_band_gap_eV": 0.23, "onset_of_direct_absorption_at_10_per_μm_eV": 7.58, "direct_absorption_at_589_nm_per_μm": 0, "efficiency_of_an_ideal_solar_cell_0.5_μm_thick_by_direct_absorption_percent": 0.0}, "structure": {"cell": {"a": 5.08, "c": 7.294}, "sites": [["Ra", "1a", 0, 0, 0], ["Sr", "1d", 0.5, 0.5, 0.5], ["Cl", "4i", 0, 0.5, 0.2665]], "relaxed_in": "r²SCAN+rVV10", "starting_structure": "a guess, made by putting other elements into another crystal's structure, with its cell estimated from like compounds, by learned potentials and a fit to DFT's volumes"}, "ground_state": {"method": "r²SCAN+rVV10", "program": "dft", "energy_above_hull_meV_per_atom": 31, "magnetic_order": "none"}, "notes_on_the_results": {"notes": ["Every transition is moved up by 0.87 eV, which makes the least direct gap 6.39 eV, as in HSE06. The band gap in HSE06 is 6.33 eV, and without phonons nothing is absorbed between the two.", "The transition across r²SCAN+rVV10's least direct gap, at Γ, is forbidden or nearly so: its Kane energy 2|p|²/m is under 0.01 eV. The first transition at that point whose mean Kane energy is 1 eV or more lies 0.16 eV higher.", "Up to 13 eV, the mean ε₂, smoothed by 0.1 eV, has peaks of 6.6 at 9.2 eV and 4.5 at 11.0 eV."]}, "run_times": {"this_property": ["HSE06 single point with band energies (6 atoms, 32 k-points, bands at 1 k-point): 6 s on 16 vCPUs (AMD EPYC).", "r²SCAN+rVV10 single point with independent-particle optics, 2 runs (6 atoms, 96 k-points): 23 s (1 k-point for the optics, 31 empty bands) and 89 s (47 empty bands, k·p interpolation between the k-points) on 4 vCPUs (Intel Xeon).", "Together these used 9.1 vCPU-minutes."]}}